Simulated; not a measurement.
{"formula": "Ba2Pd4In3Sn", "space_group": "P-4m2", "property": "surface energy and work function", "of": {"face": "(1 0 1)", "terminations": ["Ba, with Ba at 0.10 Å and PdSn at 1.15 Å beneath it as cut", "PdIn, with PdIn at 0.53 Å and PdIn at 1.67 Å beneath it as cut"]}, "method": {"name": "r²SCAN on a slab", "program": "dft", "known_error": "In our r²SCAN tests, work functions were 0.2 eV too low on average and up to 0.7 (37 faces of 16 crystals), and five elements' mean surface energies within 21% of measurement; compounds' are untested."}, "notes": ["The surface stress is rough: in our test on one face of a metal, it went from 0.8 to 1.9 N/m with the mesh and the thickness.", "The cut breaks 14.2 Ba–In (3.65 to 3.78 Å), 14.2 Ba–Pd (3.50 to 3.71 Å), 5.3 Pd–In (2.72 to 2.75 Å), 1.8 Ba–Sn (3.67 Å) and 1.8 Pd–Sn (2.75 Å) bonds per nm², for the two new faces together.", "The slab's two sides differ, so its energy and stress are their means, and any pair of numbers is in the order of the terminations.", "The slab is bare and stoichiometric. A learned potential (PET-OMat) chose its cut and starting positions, from which r²SCAN relaxed it, with its middle held. A reconstruction may have been missed, and no other thickness was tried.", "The values leave out spin–orbit coupling."], "values": {"mean_surface_energy_J_per_m2": 0.84, "work_function_eV": [1.93, 4.16], "mean_tensile_surface_stress_averaged_over_directions_N_per_m": 0.5, "outer_atoms_move_out_from_slab_middle_A": [{"Ba": -0.16}, {"In": -0.01, "Pd": -0.55}]}, "structure": {"cell": {"a": 4.826, "c": 10.595}, "sites": [["Ba", "2g", 0, 0.5, 0.239], ["Pd", "1a", 0, 0, 0], ["Pd", "1b", 0.5, 0.5, 0], ["Pd", "2g", 0, 0.5, 0.6235], ["In", "1c", 0.5, 0.5, 0.5], ["In", "2g", 0, 0.5, 0.8822], ["Sn", "1d", 0, 0, 0.5]], "relaxed_in": "r²SCAN", "starting_structure": "a calculated one from the Alexandria database", "slab": {"atoms": 30, "thickness_A": 13.2, "surface_cell": {"a": 4.83, "b": 11.64, "gamma": 90.0}}}, "ground_state": {"method": "r²SCAN", "program": "dft", "energy_above_hull_meV_per_atom": 23, "magnetic_order": "none"}, "notes_on_the_results": {"notes": ["Another cut of this face gives 0.85 J/m², as the mean of its two sides."]}, "run_times": {"this_property": ["The learned potential PET-OMat, first guess at the structure, which DFT may not use (10 atoms): 11 s on 4 vCPUs (AMD EPYC).", "The learned potential PET-OMat, screening and relaxations of candidate slabs, 3 runs (at most 112 atoms): from 48 s (1 face) to 7.0 min (13 faces) on 16 vCPUs (AMD EPYC), summing to 8.9 min.", "r²SCAN relaxation in a fixed cell, 5 runs (cell with vacuum): from 22 s (20 atoms, 36 k-points, 4 steps) to 1.9 min (30 atoms, 32 k-points, 5 steps) on 16 vCPUs, summing to 5.9 min.", "r²SCAN single point, 8 runs: from 19 s (20 atoms, 64 k-points, cell with vacuum) to 1.7 min (30 atoms, 60 k-points, cell with vacuum) on 16 vCPUs, summing to 8.5 min.", "r²SCAN single point (10 atoms, 144 k-points, cell with vacuum): 2.0 min on 4 vCPUs (Intel Xeon).", "Together these used 6.4 vCPU-hours.", "These runs were for 5 cuts of its faces together."]}}